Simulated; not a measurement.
{"formula": "Zn2GaCr3Te8", "space_group": "R-3m", "property": "surface energy and work function", "of": {"face": "(1 0 -1 1)", "terminations": ["Cr, with Zn at 0.81 Å beneath it as cut", "Zn, with 3 Te at 0.88 Å beneath it as cut"]}, "method": {"name": "r²SCAN+rVV10 on a slab", "program": "dft", "known_error": "In our r²SCAN tests on four faces of Fe and Ni, work functions were 0.25 to 1.0 eV too low, and Fe's mean surface energy matched measurement; other magnets' are untested."}, "notes": ["The slab was started in the crystal's magnetic order, and no other was tried at the face.", "The surface stress is rough: in our test on one face of a metal, it went from 0.8 to 1.9 N/m with the mesh and the thickness.", "The moments are sizes, for each element's outermost atoms, however deep those lie. Each is within a sphere whose radius is about 0.4 of its atom's shortest bond, so a change in that bond at the face changes the value by that alone.", "The cut breaks 5.3 Cr–Te (2.73 to 2.76 Å) and 3.6 Zn–Te (2.63 Å) bonds per nm², for the two new faces together.", "The slab's two sides differ, so its energy and stress are their means, and any pair of numbers is in the order of the terminations.", "The slab is bare and stoichiometric. A learned potential (PET-OMat) chose its cut and starting positions, from which r²SCAN+rVV10 relaxed it, with its middle held. A reconstruction may have been missed, and no other thickness was tried.", "The values leave out spin–orbit coupling.", "The remaining notes are on the crystal's structure and ground state.", "The ground state's band edges weren't searched for again with spin–orbit coupling, so its gap with that may be too wide. The ground state's two gaps alone don't show whether spin–orbit coupling has inverted the bands.", "r²SCAN+rVV10 can give a metal moments that are too large, or that the real one lacks, and can choose the wrong order."], "caution": "Some of these results are doubtful; see the notes after them.", "structure": {"cell": {"a": 8.078, "c": 19.641}, "sites": [["Zn", "6c", 0, 0, 0.377], ["Ga", "3a", 0, 0, 0], ["Cr", "9d", 0.5, 0, 0.5], ["Te", "6c", 0, 0, 0.2417], ["Te", "18h", 0.156, 0.844, 0.0884]], "relaxed_in": "r²SCAN+rVV10", "starting_structure": "a calculated one, made by putting other elements into a structure from the Materials Project or the Crystallography Open Database and relaxing it with the learned potential PET-OMat", "slab": {"atoms": 56, "thickness_A": 13.2, "surface_cell": {"a": 8.08, "b": 13.9, "gamma": 90.0}}}, "values": {"mean_surface_energy_J_per_m2": 0.74, "work_function_eV": [3.86, 5.65], "mean_tensile_surface_stress_averaged_over_directions_N_per_m": -0.1, "outer_atoms_move_out_from_slab_middle_A": [{"Cr": -0.1}, {"Zn": -1.23}], "moment_within_spheres_of_topmost_atoms_μB": [{"Cr": 3.91}, {"Cr": 3.1}], "their_moment_within_spheres_in_the_crystal_μB": [{"Cr": 3.12}, {"Cr": 3.12}]}, "ground_state": {"method": "r²SCAN+rVV10", "program": "dft", "energy_above_hull_meV_per_atom": 37, "magnetic_order": "antiferromagnetic"}, "notes_on_the_results": {"notes": ["Relaxing moves Zn atoms by up to 1.2 Å, so the values are of a face that has rearranged, and may no longer end as it was cut.", "Another cut of this face gives 0.7 J/m².", "The remaining notes are on the crystal's structure and ground state.", "The ground state's bands, in r²SCAN+rVV10, touch or overlap only slightly, and that functional can close a real gap."]}, "run_times": {"this_property": ["The learned potential PET-OMat, first guess at the structure, which DFT may not use (28 atoms): 7 s on 4 vCPUs (AMD EPYC).", "The learned potential PET-OMat, screening and relaxations of candidate slabs, 3 runs (at most 96 atoms): from 67 s (1 face) to 3.3 min (9 faces) on 16 vCPUs, summing to 5.8 min.", "r²SCAN+rVV10 relaxation in a fixed cell, 5 runs (spin-polarised, cell with vacuum): from 29 s (28 atoms, 25 k-points, 4 steps) to 23 min (56 atoms, 15 k-points, 9 steps) on 16 vCPUs, summing to 36 min.", "r²SCAN+rVV10 single point, 9 runs (spin-polarised): from 32 s (28 atoms, 49 k-points, cell with vacuum) to 7.7 min (56 atoms, 28 k-points, cell with vacuum) on 16 vCPUs, summing to 25 min.", "Together these used 18 vCPU-hours.", "These runs were for 5 cuts of its faces together."]}}